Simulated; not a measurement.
{"formula": "Er2O2Se", "space_group": "P-3m1", "property": "surface energy and band edges", "of": {"face": "(0 1 -1 1)", "termination": "O, with Er at 0.74 Å beneath it as cut"}, "method": {"name": "r²SCAN on a slab, with HSE06 for the band edges that are marked so", "program": "our DFT code", "known_error": "In our tests on ten faces, ionisation energies were on average 0.4 eV off in HSE06 and 0.8 in r²SCAN, and up to 1.1 and 1.7 too low (MgO), and seven faces' affinities 0.3 and 0.4 eV off on average, and up to 0.9 and 1.2; the surface energy is untested."}, "notes": ["The band edges are the crystal's own, and leave out the face's states in the gap.", "The cut breaks 7.1 Er–O (2.25 Å) and 7.1 Er–Se (2.93 Å) bonds per nm², for the two new faces together.", "The band edges leave out the 4f levels of Er, which may really lie in the gap and set the ionisation energy or the affinity.", "The slab is bare and stoichiometric. A learned potential (PET-OMat) chose its cut and starting positions, from which r²SCAN relaxed it, with its middle held. A reconstruction may have been missed.", "The remaining notes are on the crystal's structure and ground state.", "Er is calculated as trivalent, with its 4f electrons held in the core, so their moment and levels are left out. Its PAW file is pslibrary's, regenerated with an added f projector that was set by agreement with VASP.", "The gap in r²SCAN is usually too narrow, but the 4f levels that are left out, above all Pr's and Tb's, can really lie inside a wide gap, and make the real one narrower still."], "structure": {"cell": {"a": 3.779, "c": 6.724}, "sites": [["Er", "2d", "1/3", "2/3", 0.2918], ["O", "2d", "1/3", "2/3", 0.6253], ["Se", "1a", 0, 0, 0]], "relaxed_in": "r²SCAN", "starting_structure": "a measured one from the Crystallography Open Database", "slab": {"atoms": 35, "thickness_A": 20.6, "surface_cell": {"a": 3.78, "b": 7.71, "gamma": 104.2}}}, "values": {"surface_energy_J_per_m2": 0.74, "ionisation_energy_eV": 5.15, "electron_affinity_eV": 2.6, "ionisation_energy_hse06_eV": 5.44, "electron_affinity_hse06_eV": 2.3, "gap_at_face_eV": 2.35, "filled_surface_states_above_valence_top_eV": 0.2, "tensile_surface_stress_averaged_over_directions_N_per_m": 1.7, "outer_atoms_move_out_from_slab_middle_A": {"O": -0.19}}, "ground_state": {"method": "r²SCAN", "program": "our DFT code", "energy_above_hull_meV_per_atom": 0, "magnetic_order_without_4f_moments": "none"}, "notes_on_the_results": {"notes": ["The remaining notes are on the crystal's structure and ground state.", "An estimate puts this formula's other structure higher. It rests on a stored DFT result in VASP's r²SCAN, shifted by a fit to the scale of our DFT code's r²SCAN. Only the shift depends on a structure that a learned potential relaxed."]}, "run_times": {"this_property": ["The learned potential PET-OMat, first guess at the structure, which DFT may not use (5 atoms): 12 s on 4 vCPUs (AMD EPYC).", "The learned potential PET-OMat, screening and relaxations of candidate slabs, 3 runs (at most 128 atoms): from 22 s (1 face) to 2.9 min (13 faces) on 16 vCPUs, summing to 3.9 min.", "Our DFT code, r²SCAN relaxation in a fixed cell, 4 runs (cell with vacuum): from 16 s (25 atoms, 15 k-points, 4 steps) to 58 s (70 atoms, 9 k-points, 8 steps) on 16 vCPUs (AMD EPYC), summing to 2.5 min.", "Our DFT code, r²SCAN relaxation in a fixed cell, 2 runs (25 k-points, cell with vacuum): 12 s (15 atoms, 2 steps) and 15 s (10 atoms, 5 steps) on 4 vCPUs (AMD EPYC).", "Our DFT code, r²SCAN single point, 8 runs: from 5 s (5 atoms, 144 k-points) to 36 s (25 atoms, 18 k-points, cell with vacuum) on 4 vCPUs (AMD EPYC), summing to 1.8 min.", "Our DFT code, r²SCAN single point, 4 runs (cell with vacuum): from 15 s (50 atoms, 4 k-points) to 39 s (70 atoms, 9 k-points) on 16 vCPUs (AMD EPYC), summing to 1.8 min.", "Our DFT code, r²SCAN single point with band energies, 2 runs (cell with vacuum): 51 s (35 atoms, 18 k-points, bands at 32 k-points) and 64 s (70 atoms, 9 k-points, bands at 20 k-points) on 16 vCPUs (AMD EPYC).", "Our DFT code, r²SCAN single point with band energies, 3 runs: from 6 s (5 atoms, 144 k-points, bands at 1 k-point) to 16 s (15 atoms, 36 k-points, bands at 16 k-points, cell with vacuum) on 4 vCPUs (AMD EPYC), summing to 29 s.", "Our DFT code, HSE06 single point, 4 runs: from 12 s (5 atoms, 144 k-points) to 22 min (50 atoms, 4 k-points, cell with vacuum) on 16 vCPUs (AMD EPYC), summing to 28 min.", "Together these used 10 vCPU-hours.", "These runs were for 3 cuts of its faces together."]}}